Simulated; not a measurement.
{"formula": "MnVO3", "space_group": "P-1", "property": "orbital make-up of the electronic states", "method": {"name": "r²SCAN+U (U = 1.7 eV on Mn and 1 eV on V), with Löwdin's projections of the states", "program": "our DFT code", "known_error": "In our tests on eleven compounds of Cr to Ni, VASP's U, which acts on other orbitals than our DFT code's, gave the d states 1 to 9 points more of the valence edge, in one made the lowest empty state another band's, and moved the d states' centre up by up to 0.4 eV and the anion's p down by up to 0.6 in the five where those were compared, while another choice of orbitals often changes a share by 10 to 60% of itself."}, "notes": ["Our DFT code projects the states on free atoms' orbitals, made orthogonal by Löwdin's method, and our own script averages over energy, so counts and shares are approximate.", "A shell's centre is the mean energy of the middle 80% of its filled states, over all its element's atoms, and its marks are the means around their 10% and 90% points. Its count includes its share of the bonds, so a formally empty shell has one too.", "What a shell has below the lowest energy that is counted, as in the 2s bands of N, O and F, is left out, so its count can be short.", "Energies are from the valence-band top, and states are counted down to −12 eV. A shell may have gaps between its marks, so its centre is a mean and needn't be a level. Weight in a distant band can pull a mark far out, and the centre too.", "The U lowers the filled states of the shell that it acts on and raises the empty ones, so these figures depend on its size.", "The shares of the highest filled and the lowest empty state are means over any states that are degenerate with them. Those within 0.3 eV can differ, since a flatter band nearby can outweigh that state.", "The rest of the states lies in shells that aren't named, such as most elements' outer s, or in no orbital, as between the atoms. Most metals' empty p shells aren't projected on, so their neighbours' counts and shares take in part of that weight.", "The remaining notes are on the crystal's structure and ground state.", "In our tests on oxides, the gap in r²SCAN with a U missed measured ones by 0.5 eV on average, and was about as often too wide as too narrow.", "r²SCAN+U can choose the wrong magnetic order, or give one to a crystal that really has none.", "With a U, an order of the d orbitals can distort a crystal far more than it really does."], "caution": "The crystal's structure or ground state is in some doubt; see the notes after the results.", "values": {"filled_shells": {"Mn 3d": {"electrons_per_atom": 5.1, "centre_eV": -2.73, "lower_mark_eV": -5.4, "upper_mark_eV": -0.6}, "V 3d": {"electrons_per_atom": 3.0, "centre_eV": -3.35, "lower_mark_eV": -6.1, "upper_mark_eV": -0.1}, "O 2p": {"electrons_per_atom": 5.0, "centre_eV": -4.05, "lower_mark_eV": -6.0, "upper_mark_eV": -1.7}}, "shares_within_0.3_eV_of_the_valence_band_top_percent": {"V 3d": 57, "O 2p": 27, "Mn 3d": 12, "the rest": 3}, "shares_within_0.3_eV_of_the_conduction_band_bottom_percent": {"V 3d": 76, "O 2p": 18, "Mn 3d": 3, "the rest": 3}, "shares_of_the_highest_filled_state_percent": {"V 3d": 57, "O 2p": 31, "Mn 3d": 10, "the rest": 2}, "shares_of_the_lowest_empty_state_percent": {"V 3d": 81, "O 2p": 12, "Mn 3d": 2, "the rest": 5}}, "structure": {"cell": {"a": 5.012, "b": 5.099, "c": 5.515, "alpha": 62.56, "beta": 64.61, "gamma": 61.57}, "sites": [["Mn", "2i", 0.1449, 0.1371, 0.08], ["V", "2i", 0.354, 0.3365, 0.4521], ["O", "2i", 0.0751, 0.4464, 0.2714], ["O", "2i", 0.2805, 0.9343, 0.7293], ["O", "2i", 0.4713, 0.7141, 0.2645]], "relaxed_in": "r²SCAN+U (U = 1.7 eV on Mn and 1 eV on V)", "starting_structure": "a calculated one from the Open Quantum Materials Database"}, "ground_state": {"method": "r²SCAN+U", "program": "our DFT code", "energy_above_hull_meV_per_atom": 13, "magnetic_order": "antiferromagnetic"}, "notes_on_the_results": {"notes": ["The remaining notes are on the crystal's structure and ground state.", "The crystal's relaxation began in space group R-3 with 10 atoms in the primitive cell, and didn't keep that symmetry.", "The pattern of the opposed spins is in doubt, since the order that was lowest in rougher runs seems to lack a change of structure by which the ground state gained.", "Against the structure on which the magnetic orders were first compared, the lowest one's relaxation strains the crystal by up to 2.9% and shifts atoms by up to 0.08 Å.", "The electrons with a U may settle in several states, and this is the lowest that a search found in this cell."]}, "run_times": {"this_property": ["Our DFT code, r²SCAN+U single point with density of states (20 atoms, 108 k-points, 1,008-point k-mesh for the density of states, spin-polarised): 3.7 min on 16 vCPUs (AMD EPYC)."]}}